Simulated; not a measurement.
{"formula": "CaY2Zn", "space_group": "P4mm", "property": "orbital make-up of the electronic states", "method": {"name": "r²SCAN, with Löwdin's projections of the states", "program": "our DFT code", "known_error": "In our tests on 61 crystals, our DFT code and VASP agreed within 0.05 eV on a centre and 1 point on a share nine times in ten, but another choice of orbitals often changes a share by 10 to 60% of itself, and typically moves a centre by 0.1 eV, or by 0.3 for an early metal's d and 0.7 for a metal's p."}, "notes": ["Our DFT code projects the states on free atoms' orbitals, made orthogonal by Löwdin's method, and our own script averages over energy, so counts and shares are approximate.", "A shell's centre is the mean energy of the middle 80% of its filled states, over all its element's atoms, and its marks are the means around their 10% and 90% points. Its count includes its share of the bonds, so a formally empty shell has one too.", "In our tests against measurement (in arXiv:1505.05245 and arXiv:2007.11150), r²SCAN put the d states of Zn and Cd 1.6 to 3.2 eV too high.", "Energies are from the Fermi level, and states are counted down to −17 eV. A shell may have gaps between its marks, so its centre is a mean and needn't be a level. Weight in a distant band can pull a mark far out, and the centre too.", "Densities of states are of both spins, and are converged to about 5%, except beside narrow peaks and in dips. Those at the Fermi level are averaged over about 0.1 eV, so beside a steep edge they take in its tail.", "The rest of the states lies in shells that aren't named, such as most elements' outer s, or in no orbital, as between the atoms. Most metals' empty p shells aren't projected on, so their neighbours' counts and shares take in part of that weight.", "The empty d shell of Ca is projected on for the shares, and not for the counts.", "The d shells of Ca and Y are wide enough to take in part of the neighbours' states, so their weight in the filled states and at the Fermi level can be too high.", "The remaining notes are on the crystal's structure and ground state.", "r²SCAN can give a metal moments that are too large, or that the real one lacks, and can choose the wrong order."], "caution": "The crystal's structure or ground state is in some doubt; see the notes after the results.", "structure": {"cell": {"a": 3.611, "c": 9.139}, "sites": [["Ca", "1a", 0, 0, 0], ["Y", "1a", 0, 0, 0.3942], ["Y", "1b", 0.5, 0.5, 0.6686], ["Zn", "1b", 0.5, 0.5, 0.2127]], "relaxed_in": "r²SCAN", "starting_structure": "a calculated one from the Alexandria database"}, "values": {"filled_shells": {"Y 4d": {"electrons_per_atom": 2.2, "centre_eV": -0.99, "lower_mark_eV": -2.9, "upper_mark_eV": -0.2}, "Zn 3d": {"electrons_per_atom": 10.0, "centre_eV": -7.13, "lower_mark_eV": -7.2, "upper_mark_eV": -7.1}}, "states_at_the_fermi_level_per_eV_per_atom": 0.8, "mean_states_per_eV_per_atom_in_ranges_from_the_fermi_level": {"−1.5 to 0 eV": 0.91, "−0.3 to 0 eV": 1.06, "0 to 0.3 eV": 0.65, "0 to 1.5 eV": 0.95}, "shares_at_the_fermi_level_percent": {"Y 4d": 53, "Ca 3d": 18, "the rest": 29}, "states_at_the_fermi_level_per_eV_per_atom_of_its_element": {"Ca 3d": 0.57, "Y 4d": 0.85, "Zn 3d": 0.009}}, "ground_state": {"method": "r²SCAN", "program": "our DFT code", "energy_above_hull_meV_per_atom": 88, "magnetic_order": "antiferromagnetic", "kind_of_order_is_decided_in_this_method": false}, "notes_on_the_results": {"notes": ["Within 1.5 eV of the Fermi level the density of states, per eV and atom and averaged over about 0.1 eV, is highest (1.31) at −0.60 eV. It stays above half of that from −1.43 to +0.08 eV. Within 1.5 eV of the Fermi level it is lowest (0.53) at the lower end of that range.", "The remaining notes are on the crystal's structure and ground state.", "The magnetic order is undecided, since the lowest states are too close to rank with confidence."]}, "run_times": {"this_property": ["Our DFT code, r²SCAN single point with density of states, 2 runs (8 atoms, 300 k-points, 1,296-point k-mesh for the density of states, spin-polarised): 98 s to 1.8 min each on 16 vCPUs (Intel Xeon).", "Of these, the runs added for the analysis of the shells (methods run: r²SCAN) used 26 vCPU-minutes.", "Of these, the runs added for the analysis of the Fermi level (methods run: r²SCAN) used 29 vCPU-minutes.", "A calculation may also rest on runs that weren't added for it."]}}